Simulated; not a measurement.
{"material": "amorphous SiO₂/largely crystalline HfO₂ with an oxide layer of 75% Sn and 25% Mo", "family": "dipole layers between amorphous silica and largely crystalline hafnia", "design": {"dopant": "Sn", "codopant": "Mo", "share": 25}, "added_cations_1e14_per_cm2": {"Mo": 1.81, "Sn": 5.44}, "method": "Learned potentials made this structure. NEP89 quenched the two films, and PET-MAD relaxed them, and then, with every mass set to 25 u, melted the middle of the stack at 5000 K, held it at 3200 K for 4.5 ps, cooled it to 1400 K in 9 ps and then to 100 K, and relaxed it. r²SCAN at 500 eV (PAW, Γ point, dipole correction) then relaxed it for up to 12 steps, towards 0.12 eV/Å. Atoms tagged 0 stayed where the potentials put them, and those tagged 2 moved as one body. The undoped stacks' and crystalline oxides' values were calculated beforehand in the DFT code, with the same PAW files. A threshold shift is the vacuum step of a blank, which is the same stack with a layer of HfO₂, less this stack's.", "check_against_measurements": "This method missed its check: for six elements, differences between mean shifts were 0.32 V off, where 0.25 was allowed and predicting no change gives 0.44. That supports a large change's direction, and not its size. The other quantities are unchecked. No measured shift was compared for Mo. No measured shift was compared for Sn.", "limits": "There is no silicon channel, gate metal or fixed charge, and the layer was put at the interface by hand. The potentials have no explicit long-range electrostatics. PET-MAD's energies favour large dipoles more than r²SCAN's do, so it probably exaggerates differences between layers. The slab's free faces can set its gap. The melt's height is fixed by an assumed volume for each oxide, which the added thickness mostly repeats.", "note": "This is one small glass. Its step scatters from glass to glass by 0.6 to 1.2 V, depending on the layer, so only the mean of many is a prediction. A state's shares are as the DFT code divides it among the atoms, and another division would give other shares.", "zero_of_the_shifts": "The blank only adds HfO₂ to HfO₂, which should shift nothing, yet its vacuum step lies 0.26 ± 0.05 V from that of the stack with no layer, for an unknown cause. So the zero of these shifts is unsure by about that much, and those from the blank were mostly more negative than the measured ones. This layer's mean shift is negative from the blank and positive from the stack with no layer, so the calculation doesn't show which way it moves a threshold.", "threshold_shift_of_all_cells_V": {"mean": -0.128, "standard_error": 0.074, "cells": 120, "mean_from_the_stack_with_no_layer": 0.146}, "r2SCAN": {"vacuum_step_hafnia_less_silica_eV": -1.732, "slab_gap_eV": 2.29, "highest_filled_state_shares": {"Si": 0.0, "O": 0.95, "Hf": 0.02, "Sn": 0.02, "Mo": 0.0}, "lowest_empty_state_shares": {"Si": 0.0, "O": 0.43, "Hf": 0.02, "Sn": 0.23, "Mo": 0.32}, "threshold_shift_V": -0.109, "largest_force_left_eV_per_angstrom": 0.74, "dopants": {"Mo": {"effective_coordination_number": 3.92, "oxygen_bond_angstrom": 1.812, "share_of_its_oxygens_on_Si": 0.11, "share_of_its_oxygens_on_Hf": 0.33}, "Sn": {"effective_coordination_number": 4.86, "oxygen_bond_angstrom": 2.031, "share_of_its_oxygens_on_Si": 0.17, "share_of_its_oxygens_on_Hf": 0.48}}, "Si_O_Si_bridges": 46, "oxygens_on_one_Si": 4, "O_O_bonds": 0}, "structure_from_the_learned_potentials": {"cell_angstrom": [10.5, 10.5, 30.0], "elements": "Si O O O O Si Si O O O Si O Si O O Si Si O Si Si O O O O O O O Si O O Si O O O O O O O Si O Si Si O O Si O Si O O O O Si O O O O Si O O O Si O O Si O O Si O O Si Si Si O O O O Hf O O Hf Hf O O O O O Hf O O O O O Hf O O O Hf O O O O O O Hf O O Hf Hf Hf O O O O O Hf O O Hf Hf Hf O O Hf O O Hf O O O O Hf Hf O O Hf O Hf O Hf Hf O Hf Hf O Sn O Sn O O O Mo Sn O O O Sn O O O O Sn O Mo O O Sn O O O O", "tags": "11111010010010001101010101001101001111001001101010010010000111100101101111211121121112111212112221221111212212122111111222222121212211222212222211111111111111111111111111", "positions_angstrom": [[8.368, 1.407, 14.356], [6.955, 7.934, 12.231], [9.501, 7.969, 13.133], [8.398, 10.106, 12.116], [8.473, 4.702, 13.282], [1.683, 9.349, 6.021], [9.181, 6.877, 9.713], [3.358, 4.165, 8.617], [4.925, 0.256, 5.778], [8.734, 8.268, 10.408], [9.61, 0.079, 6.205], [5.833, 0.377, 8.245], [3.449, 1.972, 11.522], [0.012, 7.313, 8.897], [5.95, 8.423, 5.449], [5.747, 9.278, 8.515], [8.238, 2.204, 10.135], [0.447, 10.213, 12.183], [7.364, 8.308, 6.293], [6.155, 1.164, 12.205], [2.105, 6.207, 7.864], [0.159, 4.062, 12.057], [8.967, 1.576, 6.027], [9.527, 1.645, 13.229], [4.511, 8.769, 7.57], [5.575, 8.81, 10.035], [7.072, 8.589, 7.876], [4.584, 9.181, 5.976], [9.588, 1.389, 10.572], [2.109, 8.399, 11.398], [1.116, 0.447, 8.326], [4.875, 2.144, 12.225], [8.209, 4.13, 6.717], [3.106, 8.949, 5.298], [3.227, 2.556, 14.885], [2.327, 5.895, 12.326], [6.961, 1.479, 10.816], [5.568, 10.162, 12.212], [8.014, 2.541, 6.949], [8.266, 6.064, 8.618], [8.459, 8.483, 12.006], [0.682, 6.831, 7.493], [0.907, 7.991, 6.414], [2.844, 0.504, 11.874], [5.622, 8.656, 11.667], [1.533, 2.036, 8.311], [9.651, 0.625, 11.988], [8.243, 2.182, 8.521], [1.475, 4.936, 10.108], [2.145, 10.183, 7.333], [6.48, 2.259, 6.542], [1.762, 9.965, 11.288], [10.131, 0.107, 7.763], [10.202, 5.732, 6.837], [6.947, 1.495, 13.573], [7.892, 6.78, 6.124], [8.597, 5.654, 7.068], [3.987, 2.076, 7.351], [8.492, 9.428, 5.886], [9.333, 5.983, 11.034], [1.63, 4.54, 11.685], [3.544, 6.519, 10.078], [8.326, 3.674, 10.78], [5.31, 1.259, 6.982], [0.48, 10.253, 5.327], [3.616, 1.926, 9.91], [3.064, 2.584, 8.549], [1.372, 10.311, 9.769], [4.428, 7.706, 12.2], [2.675, 5.5, 9.184], [3.084, 7.112, 11.542], [9.155, 4.591, 11.841], [0.096, 5.379, 20.857], [5.514, 5.418, 19.069], [1.836, 9.332, 22.888], [8.83, 10.464, 19.354], [7.014, 9.42, 19.339], [5.718, 9.845, 15.163], [8.834, 9.332, 22.887], [3.547, 9.688, 18.991], [1.71, 6.705, 20.442], [3.586, 9.006, 24.701], [4.808, 8.306, 19.72], [3.577, 5.669, 21.055], [0.175, 0.2, 21.072], [1.832, 1.359, 22.687], [1.982, 6.869, 17.104], [10.405, 7.959, 20.965], [3.559, 0.261, 20.954], [5.335, 4.08, 22.887], [5.358, 0.207, 19.034], [8.836, 4.084, 22.89], [5.413, 6.697, 20.591], [1.71, 0.412, 18.955], [3.585, 1.313, 24.641], [0.084, 6.565, 24.652], [3.587, 10.445, 23.17], [8.732, 2.879, 18.932], [7.086, 6.564, 24.646], [1.836, 4.084, 22.885], [8.727, 8.092, 18.821], [6.984, 0.168, 21.065], [0.422, 4.565, 17.226], [5.336, 1.544, 20.55], [0.088, 3.754, 24.7], [7.128, 7.92, 20.738], [5.335, 7.859, 24.277], [0.084, 10.447, 23.171], [7.105, 4.059, 19.425], [7.084, 3.754, 24.702], [8.6, 10.383, 14.956], [0.084, 9.007, 24.7], [8.833, 1.36, 22.69], [2.118, 8.578, 20.003], [3.764, 4.162, 19.176], [2.711, 5.941, 18.77], [10.483, 2.659, 20.745], [8.815, 1.521, 20.586], [8.843, 6.804, 20.552], [8.834, 7.86, 24.278], [8.836, 6.611, 22.693], [3.587, 6.564, 24.649], [5.335, 2.608, 24.276], [5.333, 1.359, 22.69], [0.085, 1.314, 24.643], [1.843, 1.713, 20.577], [7.083, 9.005, 24.701], [0.463, 7.041, 18.573], [5.333, 6.607, 22.693], [8.741, 5.447, 18.962], [8.835, 2.608, 24.276], [1.834, 7.861, 24.281], [2.735, 8.686, 17.343], [7.161, 5.386, 21.055], [0.086, 5.199, 23.178], [5.336, 9.33, 22.885], [3.586, 5.197, 23.176], [7.086, 1.313, 24.648], [0.126, 9.343, 19.477], [7.086, 5.196, 23.175], [1.834, 6.611, 22.696], [1.835, 2.609, 24.273], [7.086, 10.447, 23.174], [3.585, 3.755, 24.701], [9.989, 8.784, 14.868], [1.215, 9.858, 15.035], [9.262, 6.772, 17.319], [3.691, 2.781, 20.74], [3.407, 0.478, 17.028], [6.357, 8.461, 17.554], [7.001, 9.518, 16.248], [4.638, 2.033, 16.21], [1.044, 1.731, 16.51], [7.266, 0.39, 17.258], [7.098, 2.7, 20.909], [9.294, 4.29, 15.068], [2.565, 3.253, 11.908], [5.51, 2.907, 18.943], [8.398, 8.158, 15.965], [3.496, 3.398, 17.341], [10.425, 4.034, 19.125], [8.285, 5.408, 16.286], [1.597, 0.103, 16.688], [0.182, 9.667, 17.389], [0.267, 7.218, 15.91], [2.032, 3.807, 15.918], [1.821, 3.408, 19.356], [8.46, 2.54, 15.473], [2.782, 5.652, 15.852], [0.63, 3.995, 14.56]]}, "structure_after_r2SCAN": {"cell_angstrom": [10.5, 10.5, 30.0], "elements": "Si O O O O Si Si O O O Si O Si O O Si Si O Si Si O O O O O O O Si O O Si O O O O O O O Si O Si Si O O Si O Si O O O O Si O O O O Si O O O Si O O Si O O Si O O Si Si Si O O O O Hf O O Hf Hf O O O O O Hf O O O O O Hf O O O Hf O O O O O O Hf O O Hf Hf Hf O O O O O Hf O O Hf Hf Hf O O Hf O O Hf O O O O Hf Hf O O Hf O Hf O Hf Hf O Hf Hf O Sn O Sn O O O Mo Sn O O O Sn O O O O Sn O Mo O O Sn O O O O", "tags": "11111010010010001101010101001101001111001001101010010010000111100101101111211121121112111212112221221111212212122111111222222121212211222212222211111111111111111111111111", "positions_angstrom": [[8.218, 1.434, 14.342], [6.868, 7.912, 12.201], [9.3, 7.904, 13.238], [8.326, 10.073, 12.178], [8.31, 4.762, 13.247], [1.683, 9.349, 6.021], [9.174, 6.887, 9.705], [3.358, 4.165, 8.617], [4.925, 0.256, 5.778], [8.729, 8.27, 10.434], [9.61, 0.079, 6.205], [5.833, 0.377, 8.245], [3.354, 1.961, 11.515], [0.012, 7.313, 8.897], [5.95, 8.423, 5.449], [5.747, 9.278, 8.515], [8.206, 2.186, 10.135], [0.383, 10.13, 12.197], [7.364, 8.308, 6.293], [6.072, 1.196, 12.134], [2.105, 6.207, 7.864], [0.116, 4.151, 12.164], [8.967, 1.576, 6.027], [9.509, 1.52, 13.364], [4.511, 8.769, 7.57], [5.535, 8.841, 10.042], [7.072, 8.589, 7.876], [4.584, 9.181, 5.976], [9.518, 1.363, 10.664], [2.061, 8.382, 11.341], [1.116, 0.447, 8.326], [4.778, 2.149, 12.218], [8.209, 4.13, 6.717], [3.106, 8.949, 5.298], [2.757, 2.358, 15.066], [2.304, 5.901, 12.339], [6.875, 1.481, 10.746], [5.531, 10.173, 12.259], [8.014, 2.541, 6.949], [8.266, 6.064, 8.618], [8.372, 8.458, 12.013], [0.682, 6.831, 7.493], [0.907, 7.991, 6.414], [2.761, 0.494, 11.891], [5.554, 8.68, 11.66], [1.533, 2.036, 8.311], [9.6, 0.567, 12.06], [8.243, 2.182, 8.521], [1.46, 4.94, 10.113], [2.145, 10.183, 7.333], [6.48, 2.259, 6.542], [1.693, 9.945, 11.283], [10.131, 0.107, 7.763], [10.202, 5.732, 6.837], [6.905, 1.614, 13.441], [7.892, 6.78, 6.124], [8.597, 5.654, 7.068], [3.987, 2.076, 7.351], [8.492, 9.428, 5.886], [9.295, 5.993, 11.036], [1.585, 4.561, 11.693], [3.544, 6.5, 10.099], [8.32, 3.648, 10.804], [5.31, 1.259, 6.982], [0.48, 10.253, 5.327], [3.578, 1.916, 9.919], [3.064, 2.584, 8.549], [1.322, 10.326, 9.778], [4.355, 7.754, 12.221], [2.675, 5.5, 9.184], [3.045, 7.116, 11.535], [9.101, 4.614, 11.85], [-0.438, 5.111, 21.102], [4.978, 5.129, 19.382], [1.307, 9.026, 23.2], [8.304, 10.074, 19.73], [6.401, 9.073, 19.788], [5.331, 10.98, 15.726], [8.306, 9.026, 23.199], [3.053, 9.41, 19.322], [1.179, 6.439, 20.824], [3.058, 8.7, 25.013], [4.428, 7.995, 19.849], [3.056, 5.384, 21.339], [-0.316, -0.07, 21.372], [1.303, 1.054, 22.999], [1.33, 6.558, 17.417], [9.834, 7.696, 21.233], [3.041, -0.033, 21.235], [4.806, 3.775, 23.199], [4.847, -0.025, 19.368], [8.307, 3.778, 23.202], [4.901, 6.388, 20.907], [1.208, 0.098, 19.264], [3.056, 1.007, 24.953], [-0.445, 6.26, 24.964], [3.058, 10.139, 23.482], [8.264, 2.587, 19.248], [6.557, 6.258, 24.958], [1.308, 3.778, 23.197], [7.813, 7.665, 19.091], [6.45, -0.109, 21.382], [0.02, 4.479, 17.546], [4.815, 1.291, 20.887], [-0.441, 3.448, 25.012], [6.567, 7.627, 21.218], [4.806, 7.554, 24.589], [-0.444, 10.141, 23.483], [6.604, 3.762, 19.73], [6.555, 3.448, 25.014], [8.197, 10.411, 15.02], [-0.444, 8.702, 25.012], [8.304, 1.054, 23.002], [1.677, 8.267, 20.361], [3.217, 3.874, 19.484], [2.036, 5.639, 19.112], [9.992, 2.394, 21.051], [8.323, 1.214, 20.894], [8.285, 6.503, 20.832], [8.306, 7.554, 24.59], [8.308, 6.306, 23.005], [3.058, 6.258, 24.961], [4.806, 2.303, 24.588], [4.804, 1.053, 23.002], [-0.444, 1.008, 24.955], [1.311, 1.421, 20.896], [6.555, 8.7, 25.013], [-0.226, 7.009, 18.822], [4.804, 6.301, 23.005], [8.224, 5.144, 19.184], [8.307, 2.303, 24.588], [1.306, 7.555, 24.593], [2.002, 8.452, 17.686], [6.632, 5.088, 21.336], [-0.443, 4.893, 23.49], [4.808, 9.025, 23.197], [3.057, 4.892, 23.488], [6.557, 1.007, 24.96], [-0.346, 9.098, 19.784], [6.557, 4.89, 23.487], [1.305, 6.306, 23.008], [1.307, 2.303, 24.585], [6.558, 10.141, 23.486], [3.056, 3.449, 25.013], [9.465, 8.605, 15.048], [0.67, 9.67, 15.347], [8.63, 6.67, 17.552], [3.139, 2.52, 21.051], [2.942, 0.11, 17.36], [5.925, 8.965, 17.657], [6.76, 10.03, 16.523], [3.874, 1.597, 16.438], [0.723, 1.524, 16.845], [7.376, 0.701, 17.542], [6.608, 2.401, 21.191], [8.906, 4.375, 15.094], [2.471, 3.237, 11.926], [4.967, 2.638, 19.277], [7.914, 8.342, 16.297], [3.125, 3.109, 17.559], [9.924, 3.786, 19.387], [7.79, 5.389, 16.326], [1.014, -0.19, 17.022], [-0.478, 9.592, 17.706], [-0.338, 7.015, 16.122], [1.56, 3.602, 16.184], [1.297, 3.018, 19.526], [8.22, 2.557, 15.472], [2.32, 5.441, 16.21], [0.252, 3.942, 14.792]]}, "run_times": ["melt and quench of 2 cells with the learned potential PET-MAD, 64 runs (170 atoms): 3,435 to 5,877 s each on 4 vCPUs (AMD EPYC, Intel Xeon).", "r²SCAN relaxation, 128 runs (170 atoms): 149 to 1,060 s each on 16 vCPUs (AMD EPYC, Intel Xeon).", "HSE06 single point, 3 runs (170 atoms): 478 to 799 s each on 16 vCPUs (AMD EPYC, Intel Xeon)."]}